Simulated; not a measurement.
{"formula": "In2O3", "crystal": "In2O3", "space_group": "Ia-3", "property": "how much a point defect lowers the lattice thermal conductivity", "of": {"defect": "B on In's site", "site": "24d (0.2838, 0, 0.25)", "charge": 3, "unpaired_electrons": 1, "guest's_distance_from_that_site_in_r²SCAN_Å": 0.85, "masses_amu": {"B": 10.8, "In": 114.8}, "1e20_per_cm3_as_percent_of_the_atoms": 0.13}, "series": ["Defects on In's site in In2O3, at a charge of +3, as scatterers of heat", "B on In's site in In2O3, at each charge, as a scatterer of heat", "B on In's site in different crystals, at a charge of +3, as a scatterer of heat"], "method": {"programs": "VASP 6.6.1 for the forces, phono3py 4.13 for three-phonon scattering and the Boltzmann equation, FourPhonon 1.3 for four-phonon scattering, and our own scripts for the sum over the three lowest branches, isotope scattering (by Tamura's formula), relaxations, force constants and T-matrix", "steps": ["The defect's spin and starting structure were taken from a separate search of ours in VASP, among several structures.", "It was relaxed in r²SCAN in supercells of 80 and 160 sites, and from r²SCAN's structure in HSE06 and in PBEsol in 80, each at that method's own lattice constants, in a uniform background charge, with its spin held. Its distances and stretching constants are given for the large supercell in r²SCAN, and for the small one in the other two. ", "In each of those, force constants were calculated for the guest and its first neighbours, and for any far-moved or spin-bearing atoms and their neighbours, by moves of ±0.02 Å, with symmetry used for equivalent atoms. In r²SCAN's small supercell that was done for the nearest 20 atoms, out to about the second neighbours, and every method takes the outer ones' part from there. In r²SCAN's large supercell it was also done for 5 atoms at the ends of the bonds beyond those that the strain weakens most, and every method takes their part from there. HSE06 and PBEsol take the change from the small supercell to the large one from r²SCAN. Further out, to about 9 Å, the change in the force constants comes from the defect's strain and the pure crystal's third-order constants.", "Each phonon's rate of scattering is the T-matrix's, which holds to all orders for one defect in an endless crystal (after Mingo and others, 2010). It's averaged over the defect's orientations, multiplied by the concentration, and added to the phonon's other rates. A rate that is given for a frequency is a weighted mean over the phonons within about 12% of it, each scaled to it as the fourth power (or within about 20% and as the square, for the pure crystal's). So near a sharp resonance it can be far from the rate at that very frequency. Mass and bonds interfere, so their separate parts don't add up to the whole. A resonance here is a frequency at which one scattering channel's phase shift rises through an odd multiple of π/2, where that channel scatters as strongly as it can. It may be sharp or very broad, and is counted only if the shift goes on by at least 0.1π before it falls back. The shifts are found with the crystal's spectrum smoothed over about 0.2% of its highest frequency, so a resonance that needs a sharper feature of that spectrum, such as a flat band's edge, isn't counted. In 200 tests on coarser grids of frequencies and wavevectors, 96% gave the same result within 3%. In the others the lowest resonance moved by up to 60%, or was found on only one grid.", "The pure crystal was relaxed in each method, at 0 K and with no thermal expansion. HSE06's was relaxed in r²SCAN with the hybrid's change in the forces and stress added, as found in a supercell of 80 atoms.", "Its harmonic force constants come from moving each atom by ±0.02 Å, in r²SCAN in a supercell of 160 atoms. HSE06's and PBEsol's are those, plus the method's own difference from r²SCAN in 80 atoms. Each supercell has one k-point, away from Γ, and a cutoff of 420 eV. The dipoles' long-range part has VASP's Born charges in PBEsol, and the electronic permittivity in r²SCAN from our DFT code. It's multiplied by 1.06 in HSE06 and 0.88 in PBEsol, as fitted to their distant force constants.", "Its third- and fourth-order constants were fitted to the forces in small, randomly shaken supercells, in r²SCAN and in PBEsol. HSE06 has no fit of its own. It takes r²SCAN's, with the third order multiplied by 1.03, the ratio of the two methods' cubic forces in one shaken supercell.", "The conductivity is the lattice's alone, with three-phonon, four-phonon and natural isotope scattering, and is a mean over directions unless one is named. Relaxation times were summed over a mesh of 343 wavevectors, except in the three lowest branches, which our own script summed over 6,000 distinct ones that crowd towards Γ. There the three- and four-phonon rates are interpolated, with the three-phonon ones near Γ calculated on meshes two and four times as fine. For longer waves than were calculated, both are taken to fall as the square of the frequency. What the full solution of the Boltzmann equation adds to the relaxation times' result was taken from a mesh of 125 wavevectors, and the tunnelling between branches was added."], "known_error": "This method missed our pass mark against measurements at 300 K. For 11 impurities that give few free carriers, r²SCAN's added thermal resistivity is typically off by a factor of 1.6, either way, where the mark was 1.5. The worst three are off by 2.5 to 3, and the conductivity itself typically by 22%. Of 21 pairs of their samples that differ clearly, 15 are in the right order. A twelfth impurity gave no result. No oxide is in that check. It's much worse for dopants that give free carriers. For five in Si, 3C-SiC and GaN, the measured added resistivity is typically four times r²SCAN's, and can be far more, probably because the carriers' own scattering is left out. So these values aren't those of a crystal with that many free carriers. The change in the force constants is cut off beyond the nearest atoms, in every method alike. Against r²SCAN's own forces for a frozen sound wave, on ten dopants, that put the bonds' part of the scattering off by about 10% in the middle of the acoustic band, and by a typical factor of 1.5 (2.7 at worst) at the lowest frequencies tested, either way. Against published calculations of 12 defects, r²SCAN's added resistivity is within 40% for nine. For three shallow dopants it's about two to four times smaller than theirs, which we haven't explained."}, "results": {"r²SCAN": {"mean_conductivity_at_300_K_without_free_carriers_W_per_m_K": {"pure": 12.9, "1e17 per cm³": 12.9, "1e18 per cm³": 12.8, "1e19 per cm³": 12.3, "1e20 per cm³": 9.27, "1e21 per cm³": 4.6}, "defects_per_cm3_that_lower_it_by": {"a tenth": 2.3e+19, "half": 3.8e+20}, "with_1e20_defects_per_cm3": {"fall_at_300_K_percent": 28, "added_thermal_resistivity_at_300_K_m_K_per_kW": 30, "conductivity_at_300_K_with_part_of_the_scattering_W_per_m_K": {"the change of mass alone": 12.3, "the change of the bonds alone": 9.03}, "other_conductivities_W_per_m_K": {"at 200 K": {"pure": 22.4, "with_defects": 13.5}, "at 400 K": {"pure": 9.29, "with_defects": 7.29}, "at 600 K": {"pure": 6.12, "with_defects": 5.23}, "with boundaries that limit free paths to 20 nm, at 300 K": {"pure": 3.85, "with_defects": 3.1}, "with boundaries that limit free paths to 100 nm, at 300 K": {"pure": 6.41, "with_defects": 4.66}, "with boundaries that limit free paths to 1000 nm, at 300 K": {"pure": 10.1, "with_defects": 7.04}}, "below_which_half_of_the_heat_is_carried_by_relaxation_times_at_300_K": {"frequency_THz": {"pure": 1.6}, "free_path_nm": {"pure": 140}}, "mean_scattering_rates_of_phonons_at_300_K_per_ns": {"0.5 THz": {"by_the_defects": 0.15, "by_their_mass_alone": 0.012, "by_their_bonds_alone": 0.14, "in_the_pure_crystal": 4.0}, "1 THz": {"by_the_defects": 2.6, "by_their_mass_alone": 0.18, "by_their_bonds_alone": 2.6, "in_the_pure_crystal": 14}, "1.5 THz": {"by_the_defects": 15, "by_their_mass_alone": 0.85, "by_their_bonds_alone": 18, "in_the_pure_crystal": 30}, "2 THz": {"by_the_defects": 54, "by_their_mass_alone": 2.5, "by_their_bonds_alone": 69, "in_the_pure_crystal": 52}, "3 THz": {"by_the_defects": 130, "by_their_mass_alone": 11, "by_their_bonds_alone": 140, "in_the_pure_crystal": 110}, "4 THz": {"by_the_defects": 130, "by_their_mass_alone": 35, "by_their_bonds_alone": 120, "in_the_pure_crystal": 190}}}, "lowest_resonance": {"frequency_THz": 2.9}, "the_guest's_neighbours": [{"to": "1 O", "distance_Å": 1.44, "stretching_constant_eV_per_Å2": 14.0}, {"to": "1 O", "distance_Å": 1.48, "stretching_constant_eV_per_Å2": 8.8}, {"to": "1 O", "distance_Å": 1.51, "stretching_constant_eV_per_Å2": 6.5}, {"to": "1 O", "distance_Å": 1.58, "stretching_constant_eV_per_Å2": 2.7}, {"to": "1 O", "distance_Å": 2.56, "stretching_constant_eV_per_Å2": 2.3}, {"to": "1 O", "distance_Å": 3.03, "stretching_constant_eV_per_Å2": 0.1}], "In's_neighbours_in_the_pure_crystal": [{"to": "2 O", "distance_Å": 2.14, "stretching_constant_eV_per_Å2": 6.1}, {"to": "2 O", "distance_Å": 2.21, "stretching_constant_eV_per_Å2": 3.6}, {"to": "2 O", "distance_Å": 2.23, "stretching_constant_eV_per_Å2": 3.3}], "principal_stiffnesses_against_moving_that_atom_alone_eV_per_Å2": {"B": [19.3, 22.7, 32.8], "In in the pure crystal": [12.9, 16.6, 19.3]}}, "HSE06": {"mean_conductivity_at_300_K_without_free_carriers_W_per_m_K": {"pure": 12.3, "1e17 per cm³": 12.3, "1e18 per cm³": 12.2, "1e19 per cm³": 11.7, "1e20 per cm³": 9.06, "1e21 per cm³": 4.59}, "defects_per_cm3_that_lower_it_by": {"a tenth": 2.5e+19, "half": 4.3e+20}, "with_1e20_defects_per_cm3": {"fall_at_300_K_percent": 26, "added_thermal_resistivity_at_300_K_m_K_per_kW": 29, "conductivity_at_300_K_with_part_of_the_scattering_W_per_m_K": {"the change of mass alone": 11.8, "the change of the bonds alone": 8.82}, "other_conductivities_W_per_m_K": {"at 200 K": {"pure": 21.1, "with_defects": 13.2}, "at 400 K": {"pure": 8.93, "with_defects": 7.12}, "at 600 K": {"pure": 5.99, "with_defects": 5.18}, "with boundaries that limit free paths to 20 nm, at 300 K": {"pure": 3.85, "with_defects": 3.12}, "with boundaries that limit free paths to 100 nm, at 300 K": {"pure": 6.29, "with_defects": 4.65}, "with boundaries that limit free paths to 1000 nm, at 300 K": {"pure": 9.77, "with_defects": 6.96}}, "below_which_half_of_the_heat_is_carried_by_relaxation_times_at_300_K": {"frequency_THz": {"pure": 1.6}, "free_path_nm": {"pure": 130}}, "mean_scattering_rates_of_phonons_at_300_K_per_ns": {"0.5 THz": {"by_the_defects": 0.13, "by_their_mass_alone": 0.012, "by_their_bonds_alone": 0.13, "in_the_pure_crystal": 4.2}, "1 THz": {"by_the_defects": 2.4, "by_their_mass_alone": 0.17, "by_their_bonds_alone": 2.3, "in_the_pure_crystal": 14}, "1.5 THz": {"by_the_defects": 14, "by_their_mass_alone": 0.8, "by_their_bonds_alone": 16, "in_the_pure_crystal": 32}, "2 THz": {"by_the_defects": 48, "by_their_mass_alone": 2.3, "by_their_bonds_alone": 63, "in_the_pure_crystal": 55}, "3 THz": {"by_the_defects": 140, "by_their_mass_alone": 11, "by_their_bonds_alone": 140, "in_the_pure_crystal": 120}, "4 THz": {"by_the_defects": 130, "by_their_mass_alone": 35, "by_their_bonds_alone": 130, "in_the_pure_crystal": 210}}}, "lowest_resonance": {"frequency_THz": 3.0}, "the_guest's_neighbours": [{"to": "1 O", "distance_Å": 1.43, "stretching_constant_eV_per_Å2": 15.1}, {"to": "1 O", "distance_Å": 1.49, "stretching_constant_eV_per_Å2": 9.1}, {"to": "1 O", "distance_Å": 1.51, "stretching_constant_eV_per_Å2": 6.6}, {"to": "1 O", "distance_Å": 1.57, "stretching_constant_eV_per_Å2": 3.5}, {"to": "1 O", "distance_Å": 2.53, "stretching_constant_eV_per_Å2": 2.5}, {"to": "1 O", "distance_Å": 3.02, "stretching_constant_eV_per_Å2": 0.1}], "In's_neighbours_in_the_pure_crystal": [{"to": "2 O", "distance_Å": 2.13, "stretching_constant_eV_per_Å2": 5.9}, {"to": "2 O", "distance_Å": 2.21, "stretching_constant_eV_per_Å2": 3.4}, {"to": "2 O", "distance_Å": 2.22, "stretching_constant_eV_per_Å2": 3.3}], "principal_stiffnesses_against_moving_that_atom_alone_eV_per_Å2": {"B": [20.7, 24.2, 34.6], "In in the pure crystal": [12.9, 16.7, 19.6]}}, "PBEsol": {"mean_conductivity_at_300_K_without_free_carriers_W_per_m_K": {"pure": 12.2, "1e17 per cm³": 12.2, "1e18 per cm³": 12.1, "1e19 per cm³": 11.6, "1e20 per cm³": 8.72, "1e21 per cm³": 4.28}, "defects_per_cm3_that_lower_it_by": {"a tenth": 2.2e+19, "half": 3.6e+20}, "with_1e20_defects_per_cm3": {"fall_at_300_K_percent": 29, "added_thermal_resistivity_at_300_K_m_K_per_kW": 33, "conductivity_at_300_K_with_part_of_the_scattering_W_per_m_K": {"the change of mass alone": 11.6, "the change of the bonds alone": 8.51}, "other_conductivities_W_per_m_K": {"at 200 K": {"pure": 21.1, "with_defects": 12.6}, "at 400 K": {"pure": 8.81, "with_defects": 6.87}, "at 600 K": {"pure": 5.85, "with_defects": 4.97}, "with boundaries that limit free paths to 20 nm, at 300 K": {"pure": 3.67, "with_defects": 2.95}, "with boundaries that limit free paths to 100 nm, at 300 K": {"pure": 6.1, "with_defects": 4.42}, "with boundaries that limit free paths to 1000 nm, at 300 K": {"pure": 9.62, "with_defects": 6.63}}, "below_which_half_of_the_heat_is_carried_by_relaxation_times_at_300_K": {"frequency_THz": {"pure": 1.5}, "free_path_nm": {"pure": 130}}, "mean_scattering_rates_of_phonons_at_300_K_per_ns": {"0.5 THz": {"by_the_defects": 0.19, "by_their_mass_alone": 0.014, "by_their_bonds_alone": 0.18, "in_the_pure_crystal": 4.2}, "1 THz": {"by_the_defects": 3.2, "by_their_mass_alone": 0.2, "by_their_bonds_alone": 3.3, "in_the_pure_crystal": 14}, "1.5 THz": {"by_the_defects": 19, "by_their_mass_alone": 0.92, "by_their_bonds_alone": 21, "in_the_pure_crystal": 31}, "2 THz": {"by_the_defects": 59, "by_their_mass_alone": 2.7, "by_their_bonds_alone": 73, "in_the_pure_crystal": 56}, "3 THz": {"by_the_defects": 130, "by_their_mass_alone": 11, "by_their_bonds_alone": 130, "in_the_pure_crystal": 120}, "4 THz": {"by_the_defects": 120, "by_their_mass_alone": 34, "by_their_bonds_alone": 120, "in_the_pure_crystal": 190}}}, "lowest_resonance": {"frequency_THz": 2.8}, "the_guest's_neighbours": [{"to": "1 O", "distance_Å": 1.44, "stretching_constant_eV_per_Å2": 14.6}, {"to": "1 O", "distance_Å": 1.49, "stretching_constant_eV_per_Å2": 9.1}, {"to": "1 O", "distance_Å": 1.51, "stretching_constant_eV_per_Å2": 7.3}, {"to": "1 O", "distance_Å": 1.58, "stretching_constant_eV_per_Å2": 3.9}, {"to": "1 O", "distance_Å": 2.54, "stretching_constant_eV_per_Å2": 2.3}, {"to": "1 O", "distance_Å": 3.04, "stretching_constant_eV_per_Å2": 0.0}], "In's_neighbours_in_the_pure_crystal": [{"to": "2 O", "distance_Å": 2.14, "stretching_constant_eV_per_Å2": 5.8}, {"to": "2 O", "distance_Å": 2.21, "stretching_constant_eV_per_Å2": 3.5}, {"to": "2 O", "distance_Å": 2.23, "stretching_constant_eV_per_Å2": 3.3}], "principal_stiffnesses_against_moving_that_atom_alone_eV_per_Å2": {"B": [19.8, 22.6, 32.1], "In in the pure crystal": [12.3, 15.7, 18.3]}}}, "agreement": "At 300 K, 1e20 of these defects per cm³ lower the mean conductivity by 28% in r²SCAN, 26% in HSE06 and 29% in PBEsol. So the methods agree closely on the added resistivity, whose largest value is 1.13 times the smallest. Beside that of the In that it replaces, the guest's mean stiffness is 53% higher in r²SCAN, 61% higher in HSE06 and 61% higher in PBEsol. In every method the change of the bonds alone scatters more than that of mass. The lowest resonance is at 2.9 THz in r²SCAN, 3.0 THz in HSE06 and 2.8 THz in PBEsol.", "structure": {"host": {"cell_in_Å": {"r²SCAN": {"a": 10.176}, "HSE06": {"a": 10.151}, "PBEsol": {"a": 10.17}}, "sites_in_r²SCAN": [["In", "8a", 0.0, 0.0, 0.0], ["In", "24d", 0.2838, 0.0, 0.25], ["O", "48e", 0.0954, 0.1402, 0.6321]], "starting_structure": "a measured one from the Crystallography Open Database"}, "the_guest's_place_in_r²SCAN_as_fractions_of_the_cell": [0.294, 0.004, 0.334], "nearby_atoms_in_r²SCAN_in_Å_from_the_guest_with_x_along_a_and_y_in_the_plane_of_a_and_b": [["B", 0.0, 0.0, 0.0], ["O", -1.31, 0.51, 0.33], ["O", 0.54, -1.2, 0.69], ["O", 0.98, 1.12, 0.24], ["O", -0.14, -0.41, -1.52], ["O", 0.83, -1.38, -1.99], ["In", -0.46, 2.13, 1.73], ["In", 2.15, -0.04, 1.76], ["O", 0.75, 1.33, -2.62], ["In", 2.08, -2.54, -0.45], ["O", 0.77, 0.92, 3.11], ["In", 2.06, 2.41, -1.21], ["In", -2.94, -0.11, 1.71], ["O", -1.54, -1.42, 2.72], ["In", -0.48, -2.92, 1.72], ["O", 3.4, -1.01, 0.29]]}, "notes": {"on all the methods": ["These values are for this defect alone, spread at random, with no clusters or precipitates. The higher concentrations may be far more than the crystal can dissolve.", "A charged defect comes with free carriers or with other defects that balance its charge, and their own scattering is left out, as is any heat that carriers conduct. For a shallow dopant, the free carriers can scatter more than the dopant does.", "The charge's pull on the ions is included only within the supercell. In 16 tests in r²SCAN, carrying it on to 11 Å by Coulomb's law typically raised the added resistivity by about 10% (from −4 to +21%), so it's probably a little low here, unless other charges screen that pull. The rates at the lowest frequencies typically rose by half, and at most nearly threefold, while some others fell. In 56 more tests it moved the lowest resonance by over 10% in about a tenth, and at most by a factor of two.", "Scattering by the defect's spin, or by its hopping between equivalent distortions, is left out.", "In r²SCAN the guest has moved 0.8 Å off the site of the In that it replaces, so it isn't a plain substitution.", "Spin–orbit coupling is left out.", "In r²SCAN, the added resistivity at 1e20 per cm³ changes by 3.4% without the finest mesh of wavevectors, by relaxation times, and by 0.2% if the second neighbours' own force constants come from the strain alone.", "The pure crystal's own force constants and scattering rates were calculated once beforehand, in 3,267 core-hours, which the runs below leave out.", "VASP prints its BRMIX warning once in a charged cell's first, rough run, since that starts from neutral atoms' density. That one is harmless."]}, "run_times": ["r²SCAN relaxation in VASP, 4 runs (80 to 160 atoms): 550 to 5,724 s each on 32 vCPUs (AMD EPYC, Intel Xeon).", "r²SCAN force constants in VASP, 31 runs (80 to 160 atoms): 1,312 to 15,760 s each on 32 vCPUs (AMD EPYC, Intel Xeon).", "the change in the force constants, and the supercell's stability, 10 runs: 1 to 4 s each on 4 vCPUs (AMD EPYC, Intel Xeon).", "the change in the force constants, matched between the supercells, 3 runs: 2 to 4 s each on 4 vCPUs (AMD EPYC).", "the T-matrix, and the Boltzmann equation in phono3py, 3 runs: 308 to 362 s each on 16 vCPUs (AMD EPYC, Intel Xeon).", "the scattering's phase shifts, for any resonances, 3 runs: 103 to 136 s each on 16 vCPUs (AMD EPYC, Intel Xeon).", "HSE06 relaxation in VASP, 2 runs (80 atoms): 1,848 to 2,439 s each on 32 vCPUs (Intel Xeon).", "HSE06 single point, with the orbitals' phases, in VASP (80 atoms): 949 s on 32 vCPUs (Intel Xeon).", "HSE06 force constants in VASP, 16 runs (80 atoms): 2,453 to 4,751 s each on 32 vCPUs (AMD EPYC, Intel Xeon).", "PBEsol relaxation in VASP (80 atoms): 929 s on 16 vCPUs (AMD EPYC).", "PBEsol force constants in VASP, 6 runs (80 atoms): 1,430 to 3,079 s each on 16 vCPUs (AMD EPYC, Intel Xeon)."]}